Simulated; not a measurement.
{"formula": "K2AuPuO6", "space_group": "I4/mmm", "property": "relaxed structure and formation energy", "method": {"name": "r²SCAN", "program": "dft", "known_error": "On compounds of Pa to Cm in our tests, with or without rVV10, it missed over 50 measured formation enthalpies by 0.07 to 0.08 eV per atom and 147 volumes by 2.2% on average."}, "notes": ["A learned potential took the relaxation's first steps, and DFT finished it. No distortion of lower symmetry was looked for, except any that an order of spins or orbitals brings, so the crystal may be unstable against one.", "The values with spin–orbit coupling rest on a further run, with no atom moved and the spins started along c. All the others leave it out. With Pa to Cm we haven't tested the coupling's effect on the formation energy against measurement, and it can differ much between functionals and between programs.", "The hull is built from a list of measured and predicted phases of these elements, in the same method. Most of those were relaxed by a learned potential and then loosely by DFT, which in a few left the potential's cell as it was.", "In our tests the cohesive energies of 22 transition metals missed by 0.4 eV per atom on average, and a compound carries its elements' errors in proportion.", "In our tests the cohesive energies of Th to Cm missed by up to 1 eV per atom.", "The density takes Pu's mass number as 244.", "A label such as O1 counts that element's sites, in the structure's order.", "The formation energy is relative to bcc K, fcc Au, distorted δ-Pu (not its usual form, antiferromagnetic in r²SCAN, unlike the real metal) and O₂ molecules.", "Our list of phases has no other structure of this formula, so none was compared.", "A partly filled 5f shell has several states in r²SCAN, and a calculation can end in one that is up to 0.1 eV per atom above the lowest, with another gap and another ranking of the magnetic orders.", "The moments on plutonium are the spins alone, without the orbital moment, which opposes the spin and is usually as large or larger. The real moments on plutonium, and their order, may be quite different, or they may vanish.", "Plutonium has no stable isotope, so this crystal is radioactive.", "Its gap is called direct or indirect in the zone of the magnetic cell, which is twice as large as the crystal's primitive cell and folds its bands. r²SCAN puts the filled 5f levels of plutonium too high and the empty ones too low, so the real gap may be much wider than r²SCAN's, as it was by 1.5 to 2 eV in our tests of three dioxides.", "With spin–orbit coupling a gap in r²SCAN is usually too narrow, so it needn't be nearer the real one than the gap without.", "r²SCAN can choose the wrong magnetic order, or give one to a crystal that really has none."], "structure": {"cell": {"a": 5.725, "c": 9.447}, "sites": [["K", "4d", 0, 0.5, 0.25], ["Au", "2a", 0, 0, 0], ["Pu", "2b", 0, 0, 0.5], ["O", "4e", 0, 0, 0.3061], ["O", "8h", 0.2431, 0.2431, 0]], "relaxed_in": "r²SCAN", "before_relaxation": {"source": "a calculated one from the Alexandria database", "space_group": "I4/mmm", "cell": {"a": 5.778, "c": 9.803}, "sites": [["K", "4d", 0, 0.5, 0.25], ["Au", "2a", 0, 0, 0], ["Pu", "2b", 0, 0, 0.5], ["O", "4e", 0, 0, 0.3089], ["O", "8h", 0.2447, 0.2447, 0]]}}, "values": {"formation_energy_eV_per_atom": -1.779, "energy_above_hull_meV_per_atom": 41, "cohesive_energy_eV_per_atom": 4.32, "band_gap_eV": 0.95, "gap_is_direct": false, "least_direct_gap_eV": 1.02, "density_g_per_cm3": 6.6, "volume_Å3_per_atom": 15.48, "magnetic_order": "antiferromagnetic", "kind_of_order_is_decided_in_this_method": true, "net_moment_μB_per_formula_unit": 0.0, "formation_energy_with_spin_orbit_eV_per_atom": -1.846, "band_gap_with_spin_orbit_eV": 0.78, "dimensions_of_bonding": 3, "is_polar": false, "nearest_neighbours_Å": {"Pu–O": 1.83, "Au–O": 1.97, "K–O": 2.91}, "neighbours": {"K": "12 O (4 at 2.91 and 8 at 3.11 Å) [distorted KO₁₂ cuboctahedron]", "Au": "4 O at 1.97 Å [AuO₄ square]", "Pu": "6 O (2 at 1.83 and 4 at 2.08 Å, the nearest two 180° apart) [PuO₆ octahedron, uneven bonds]", "O1": "1 Pu at 1.83 Å and 4 K at 2.91 Å", "O2": "1 Au at 1.97 Å, 1 Pu at 2.08 Å and 4 K at 3.11 Å"}, "shortest_distances_of_other_pairs_Å": {"K–Au": 3.71, "K–Pu": 3.71}, "lowest_mixture_of_other_formulas": [{"formula": "K2Pu2O7", "space_group": "P-1", "share_of_atoms": 0.55, "formation_energy_eV_per_atom": -2.639, "structure_is_by_analogy": true}, {"formula": "KAuO2", "space_group": "Cmce", "share_of_atoms": 0.4, "formation_energy_eV_per_atom": -0.917, "structure_is_from": "our own calculations"}, {"formula": "O2", "space_group": "C2/m", "share_of_atoms": 0.05, "formation_energy_eV_per_atom": -0.028, "structure_is_from": "the Materials Project"}], "energy_above_that_mixture_meV_per_atom": 41}, "notes_on_the_results": {"notes": ["Through its 4 O, Au shares corners with 4 Pu. Through its 6 O, Pu shares corners with 4 Au. That count leaves out K."]}, "run_times": {"relaxation_and_ground_state": ["The learned potential PET-OMat, first guess at the structure, which DFT may not use (10 atoms): 9 s on 4 vCPUs (AMD EPYC).", "r²SCAN single point, 8 runs: from 13 s (10 atoms, 5×5×5 k-mesh, light settings) to 1.9 min (20 atoms, 64 k-points, spin-polarised, light settings) on 4 vCPUs (Intel Xeon), summing to 5.6 min.", "r²SCAN single point, 6 runs (spin-polarised): from 17 s (10 atoms, 75 k-points) to 70 s (20 atoms, 64 k-points, light settings) on 16 vCPUs, summing to 3.8 min.", "r²SCAN relaxation (10 atoms, 5×5×5 k-mesh, spin-polarised, 7 steps): 33 s on 16 vCPUs (Intel Xeon).", "r²SCAN single point with band energies, 4 runs (20 atoms, spin-polarised): from 36 s (50 k-points, bands at 10 k-points) to 1.7 min (128 k-points, bands at 149 k-points) on 16 vCPUs (Intel Xeon), summing to 4.5 min.", "r²SCAN+SOC single point with band energies, 2 runs (20 atoms, 50 k-points): 99 s (bands at 10 k-points) and 22 min (with a search for the band edges over many further k-points) on 16 vCPUs.", "Together these used 9.2 vCPU-hours."]}}